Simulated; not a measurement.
{"formula": "La4SnTeSe2", "space_group": "Imma", "property": "band gap", "method": {"name": "HSE06, without phonons or spin–orbit coupling, but for the values that name the coupling", "program": "dft", "known_error": "In our tests HSE06 closed several narrow gaps, of up to 0.3 eV, and an optical one of 0.75 eV. A zero can also be false where the real crystal has a lower symmetry."}, "notes": ["The calculation keeps the crystal's symmetry, so it could miss a gap that needs orbitals or charges to order, or atoms to pair."], "structure": {"cell": {"a": 8.874, "b": 8.969, "c": 12.618}, "sites": [["La", "8h", 0, 0.0136, 0.7478], ["La", "8i", 0.2445, 0.25, 0.5061], ["Sn", "4a", 0, 0, 0], ["Te", "4c", 0.25, 0.25, 0.25], ["Se", "4b", 0, 0, 0.5], ["Se", "4d", 0.25, 0.25, 0.75]], "relaxed_in": "r²SCAN+rVV10", "starting_structure": "a calculated one from the Alexandria database"}, "values": {"band_gap_eV": 0.0, "band_gap_with_spin_orbit_eV": 0.0}, "ground_state": {"method": "r²SCAN+rVV10", "program": "dft", "energy_above_hull_meV_per_atom": 17, "band_gap_eV": 0.0, "band_gap_with_spin_orbit_eV": 0.0, "magnetic_order": "none"}, "notes_on_the_results": {"notes": ["When HSE06 is made self-consistent with spin–orbit coupling, there is still no gap."]}, "run_times": {"this_property": ["HSE06 single point with band energies (16 atoms, 3×3×3 k-mesh, bands at 11 k-points): 62 s on 16 vCPUs (Intel Xeon).", "r²SCAN+SOC single point with band energies (16 atoms, 72 k-points, with a search for the band edges over many further k-points): 2.7 min on 16 vCPUs (AMD EPYC).", "HSE06+SOC single point with band energies (16 atoms, 3×3×3 k-mesh, bands at 4 k-points): 15 min on 16 vCPUs (Intel Xeon).", "r²SCAN single point (16 atoms, 3×3×3 k-mesh): 9 s on 4 vCPUs (AMD EPYC).", "r²SCAN single point (16 atoms, 192 k-points): 16 s on 16 vCPUs (Intel Xeon).", "r²SCAN single point with band energies (16 atoms, 5×5×5 k-mesh, bands at 98 k-points): 53 s on 16 vCPUs (Intel Xeon).", "Together these used 5.4 vCPU-hours."]}}